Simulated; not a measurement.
{"formula": "CuMgCoO4", "space_group": "Imma", "property": "electronic permittivity and Born charges", "method": {"name": "HSE06 perturbation theory, with the ions held, on the structure from r²SCAN+U (U = 2.3 eV on Co), in its magnetic order", "program": "dft", "known_error": "In our tests of HSE06 on 15 magnetic insulators, beside four in which it gave no value or didn't finish, the electronic permittivity was typically 6% from the measured one, and no crystal's mean error was much over 10%, except in two compounds of Eu, whose values were 20 and 51% too high."}, "notes": ["The indices and the reflectance, at normal incidence, hold well below the gap and above the vibrations, and the polarisability is by Clausius and Mossotti's relation. A single permittivity is a mean over directions, and the single index and the reflectance follow from the mean electronic permittivity. The principal indices are listed lowest first, and the birefringence is their spread.", "Tensors have x along a and y in the plane of a and b, and a Born tensor is that of the atom at its site's listed position, with a row for each direction of the field. An element's sites are numbered in the structure's order.", "The structure's stability wasn't tested in HSE06.", "The remaining notes are on the crystal's structure and ground state.", "r²SCAN binds monovalent Cu in oxides too weakly against divalent Cu and the metal, by about 0.1 eV for each Cu atom in our test against measurement. So it makes Cu₂O unstable against CuO and Cu, though the real one is stable.", "r²SCAN+U can choose the wrong magnetic order, or give one to a crystal that really has none."], "caution": "Some of these results are doubtful; see the notes after them.", "structure": {"cell": {"a": 5.76, "b": 5.805, "c": 8.208}, "sites": [["Cu", "4a", 0, 0, 0], ["Mg", "4e", 0, 0.25, 0.6238], ["Co", "4c", 0.25, 0.25, 0.25], ["O", "8h", 0, 0.0302, 0.2419], ["O", "8i", 0.2303, 0.25, 0.0181]], "relaxed_in": "r²SCAN+U (U = 2.3 eV on Co)", "starting_structure": "a calculated one from the Alexandria database"}, "values": {"electronic_permittivity": 6.12, "refractive_index": 2.47, "principal_refractive_indices": [2.339, 2.512, 2.568], "birefringence": 0.229, "reflectance_below_the_gap": 0.18, "electronic_polarisability_Å3_per_formula_unit": 10.3, "electronic_permittivity_tensor": [[5.47, 0, 0], [0, 6.59, 0], [0, 0, 6.31]], "born_charges_e": [{"site": "Cu", "mean": 2.57, "tensor": [[1.51, 0, 0], [0, 3.62, 1.22], [0, 0.98, 2.58]]}, {"site": "Mg", "mean": 2.25, "tensor": [[2.45, 0, 0], [0, 2.04, 0], [0, 0, 2.27]]}, {"site": "Co", "mean": 2.45, "tensor": [[3.17, 0, 1.15], [0, 1.74, 0], [1.44, 0, 2.45]]}, {"site": "O1", "mean": -1.83, "tensor": [[-2.01, 0, 0], [0, -1.66, -0.29], [0, -0.23, -1.81]]}, {"site": "O2", "mean": -1.81, "tensor": [[-1.55, 0, -0.24], [0, -2.04, 0], [-0.33, 0, -1.84]]}]}, "ground_state": {"method": "r²SCAN+U", "program": "dft", "energy_above_hull_meV_per_atom": 8, "magnetic_order": "antiferromagnetic"}, "notes_on_the_results": {"notes": ["Where the gap without exact exchange is narrow or closed, as it is here, HSE06's electronic permittivity can be far off.", "The remaining notes are on the crystal's structure and ground state.", "The crystal has moments on Cu, which has no U, and in our tests on such compounds the gap in r²SCAN+U was typically a third of HSE06's."]}, "run_times": {"this_property": ["HSE06 single point (28 atoms, 36 k-points, spin-polarised): 6.5 min on 16 vCPUs (AMD EPYC).", "HSE06 DFPT permittivity and Born charges with their ground state (28 atoms, 36 k-points, further k-points of its own for the field's response, spin-polarised): 15 min on 32 vCPUs (AMD EPYC).", "Together these used 9.7 vCPU-hours."]}}